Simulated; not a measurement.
{"formula": "La2Mg4RhPd", "space_group": "Amm2", "property": "relaxed structure and formation energy", "method": {"name": "r²SCAN", "program": "dft", "known_error": "On alloys and other crystals with few anions or none in our tests, it missed measured formation enthalpies by 0.05 eV per atom and volumes by 1.5% on average. Its competing phases and elements may have used any of our builds. Put on one zero, their energies agreed within 0.13 meV per atom in nine of ten, but about one magnetic run in fifty ended in another state."}, "notes": ["A learned potential took the relaxation's first steps, and DFT finished it. No distortion of lower symmetry was looked for, except any that an order of spins or orbitals brings, so the crystal may be unstable against one.", "The hull is built from a list of measured and predicted phases of these elements, in the same method. Most of those were relaxed by a learned potential and then loosely by DFT, which in a few left the potential's cell as it was.", "In our tests the cohesive energies of 22 transition metals missed by 0.4 eV per atom on average, and a compound carries its elements' errors in proportion.", "The states at the Fermi level are averaged over about 0.1 eV.", "A label such as La1 counts that element's sites, in the structure's order.", "Our list of phases has no other structure of this formula, so none was compared."], "values": {"formation_energy_eV_per_atom": -0.511, "energy_above_hull_meV_per_atom": 0, "cohesive_energy_eV_per_atom": 3.54, "band_gap_eV": 0.0, "states_at_fermi_level_per_eV_per_atom": 0.6, "unenhanced_sommerfeld_coefficient_mJ_per_K2_per_mol_of_atoms": 1.42, "density_g_per_cm3": 5.18, "volume_Å3_per_atom": 23.41, "magnetic_order": "none", "dimensions_of_bonding": 3, "is_polar": true, "nearest_neighbours_Å": {"La–Rh": 2.68, "Mg–Rh": 2.75, "Mg–Pd": 2.82, "La–Pd": 2.91}, "neighbours": {"La1": "3 Rh (1 at 2.68 and 2 at 3.33 Å) and 10 Mg (2 at 3.40, 4 at 3.47 and 4 at 3.48 Å)", "La2": "3 Pd (1 at 2.91 and 2 at 3.16 Å) and 10 Mg (2 at 3.37, 4 at 3.50 and 4 at 3.54 Å)", "Mg1": "2 Rh at 2.75 Å, 1 Pd at 2.83 Å, 4 Mg (2 at 3.05, 1 at 3.17 and 1 at 3.38 Å) and 5 La (1 at 3.40, 2 at 3.47 and 2 at 3.50 Å)", "Mg2": "2 Pd at 2.82 Å, 1 Rh at 2.86 Å, 4 Mg (2 at 3.05, 1 at 3.28 and 1 at 3.38 Å) and 5 La (1 at 3.37, 2 at 3.48 and 2 at 3.54 Å)", "Rh": "3 La (1 at 2.68 and 2 at 3.33 Å) and 6 Mg (4 at 2.75 and 2 at 2.86 Å)", "Pd": "6 Mg (4 at 2.82 and 2 at 2.83 Å) and 3 La (1 at 2.91 and 2 at 3.16 Å)"}, "lowest_mixture_of_other_formulas": [{"formula": "LaMg2Pd", "space_group": "Cmcm", "share_of_atoms": 0.5, "formation_energy_eV_per_atom": -0.54, "structure_is_from": "the Materials Project"}, {"formula": "LaMg4Rh", "space_group": "Pmma", "share_of_atoms": 0.25, "formation_energy_eV_per_atom": -0.338, "structure_is_from": "Alexandria"}, {"formula": "LaMgRh", "space_group": "Pnma", "share_of_atoms": 0.25, "formation_energy_eV_per_atom": -0.62, "structure_is_from": "the Materials Project"}], "energy_above_that_mixture_meV_per_atom": -1}, "structure": {"cell": {"a": 8.238, "b": 4.384, "c": 10.369}, "sites": [["La", "2a", 0, 0, 0], ["La", "2b", 0.5, 0, 0.112], ["Mg", "4c", 0.1926, 0, 0.7102], ["Mg", "4c", 0.3007, 0, 0.3956], ["Rh", "2a", 0, 0, 0.2582], ["Pd", "2b", 0.5, 0, 0.8318]], "relaxed_in": "r²SCAN", "before_relaxation": {"source": "a calculated one from the Open Quantum Materials Database", "space_group": "Amm2", "cell": {"a": 8.41, "b": 4.266, "c": 10.46}, "sites": [["La", "2a", 0, 0, 0], ["La", "2b", 0.5, 0, 0.123], ["Mg", "4c", 0.1927, 0, 0.7166], ["Mg", "4c", 0.3021, 0, 0.4081], ["Rh", "2a", 0, 0, 0.287], ["Pd", "2b", 0.5, 0, 0.837]]}}, "notes_on_the_results": {"notes": ["The formation energy is relative to double hcp La, hcp Mg, fcc Rh and fcc Pd (ferromagnetic in r²SCAN, unlike the real metal; the moments lower that metal by about 10 meV per Pd atom).", "No lower state came from starting with parallel spins."]}, "run_times": {"relaxation_and_ground_state": ["The learned potential PET-MAD, first guess at the structure, which DFT may not use (8 atoms): 17 s on 4 vCPUs (AMD EPYC).", "r²SCAN single point, 5 runs (8 atoms): from 20 s (240 k-points, light settings) to 28 s (240 k-points, spin-polarised, light settings) on 4 vCPUs (AMD EPYC), summing to 2.1 min.", "r²SCAN relaxation (8 atoms, 240 k-points, 9 steps): 21 s on 16 vCPUs (AMD EPYC).", "r²SCAN single point with band energies (8 atoms, 240 k-points, bands at 222 k-points): 17 s on 16 vCPUs (AMD EPYC).", "Together these used 20 vCPU-minutes."]}}